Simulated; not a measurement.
{"formula": "LiTl3Mo2O8", "space_group": "P6_3mc", "property": "infrared spectrum", "method": {"name": "r²SCAN, from the harmonic vibrations at Γ and the Born charges", "program": "dft", "known_error": "In our tests of r²SCAN on 200 measured infrared and Raman lines of 41 crystals, half of the frequencies were within 1.6% and nine in ten within 7%, soft ones worst, but no intensity was compared with a measurement."}, "notes": ["By symmetry, the optical modes are 14E2, seen in Raman spectra alone; 11A1 + 13E1, seen in both Raman and infrared spectra; and 2A2 + 12B1 + 2B2, seen in neither.", "Only a few kinds of bond are examined in naming a mode's motion, so it may also stretch others.", "The lines are at their harmonic, transverse frequencies. Stability away from Γ wasn't calculated. Intensities are areas, averaged over directions and for a mole of the formula as it's written. A relative one has the largest as 100, and is null where symmetry forbids the line. Brackets give the direction of the field that is absorbed. Only the main shares of the kinetic energy are given.", "The values leave out spin–orbit coupling.", "The remaining notes are on the crystal's structure and ground state.", "In a wide-gap oxide of Ti, V, Nb, Ta, Mo or W, the gap in r²SCAN is typically 0 to 15% below the measured edge of absorption, by our tests.", "With spin–orbit coupling a gap in r²SCAN is usually too narrow, so it needn't be nearer the real one than the gap without."], "caution": "Some of these results are doubtful; see the notes after them.", "values": {"infrared_active_lines": 24, "strongest_line_cm-1": 807, "its_intensity_km_per_mol": 2727, "total_intensity_km_per_mol": 8796, "highest_polar_longitudinal_frequency_cm-1": 979, "lines": [{"frequency_cm-1": 7, "symmetry": "E2", "relative_intensity": null, "raman_active": true, "kinetic_energy": "Tl 77%"}, {"frequency_cm-1": 22, "symmetry": "E1 (⊥ c)", "relative_intensity": 0, "raman_active": true, "kinetic_energy": "Tl 63%, Mo 18%, O 17%"}, {"frequency_cm-1": 29, "symmetry": "E2", "relative_intensity": null, "raman_active": true, "kinetic_energy": "Tl 56%, Mo 23%, O 20%"}, {"frequency_cm-1": 32, "symmetry": "E2", "relative_intensity": null, "raman_active": true, "kinetic_energy": "Tl 64%, Mo 21%"}, {"frequency_cm-1": 35, "symmetry": "A1 (∥ c)", "relative_intensity": 1, "raman_active": true, "kinetic_energy": "Tl 87%"}, {"frequency_cm-1": 38, "symmetry": "E1 (⊥ c)", "relative_intensity": 6, "raman_active": true, "kinetic_energy": "Tl 55%, Mo 24%, O 20%"}, {"frequency_cm-1": 42, "symmetry": "B1", "relative_intensity": null, "raman_active": false, "kinetic_energy": "Tl 98%"}, {"frequency_cm-1": 46, "symmetry": "E1 (⊥ c)", "relative_intensity": 0, "raman_active": true, "kinetic_energy": "Tl 97%"}, {"frequency_cm-1": 48, "symmetry": "E2", "relative_intensity": null, "raman_active": true, "kinetic_energy": "Tl 82%"}, {"frequency_cm-1": 48, "symmetry": "B1", "relative_intensity": null, "raman_active": false, "kinetic_energy": "Tl 82%"}, {"frequency_cm-1": 60, "symmetry": "A1 (∥ c)", "relative_intensity": 4, "raman_active": true, "kinetic_energy": "Tl 40%, Mo 38%, O 22%", "motion": "shifts MoO₄ groups"}, {"frequency_cm-1": 62, "symmetry": "B2", "relative_intensity": null, "raman_active": false, "kinetic_energy": "O 100%", "motion": "turns MoO₄ groups"}, {"frequency_cm-1": 62, "symmetry": "B1", "relative_intensity": null, "raman_active": false, "kinetic_energy": "Tl 70%, Mo 19%"}, {"frequency_cm-1": 63, "symmetry": "A2", "relative_intensity": null, "raman_active": false, "kinetic_energy": "O 100%", "motion": "turns MoO₄ groups"}, {"frequency_cm-1": 76, "symmetry": "E2", "relative_intensity": null, "raman_active": true, "kinetic_energy": "Mo 44%, O 42%", "motion": "shifts MoO₄ groups"}, {"frequency_cm-1": 77, "symmetry": "A1 (∥ c)", "relative_intensity": 0, "raman_active": true, "kinetic_energy": "Tl 97%"}, {"frequency_cm-1": 78, "symmetry": "E1 (⊥ c)", "relative_intensity": 4, "raman_active": true, "kinetic_energy": "O 45%, Mo 44%", "motion": "shifts MoO₄ groups"}, {"frequency_cm-1": 82, "symmetry": "A2", "relative_intensity": null, "raman_active": false, "kinetic_energy": "O 100%", "motion": "turns MoO₄ groups"}, {"frequency_cm-1": 82, "symmetry": "B2", "relative_intensity": null, "raman_active": false, "kinetic_energy": "O 100%", "motion": "turns MoO₄ groups"}, {"frequency_cm-1": 94, "symmetry": "B1", "relative_intensity": null, "raman_active": false, "kinetic_energy": "Mo 44%, Tl 33%, O 22%", "motion": "shifts MoO₄ groups"}, {"frequency_cm-1": 96, "symmetry": "E1 (⊥ c)", "relative_intensity": 6, "raman_active": true, "kinetic_energy": "O 89%", "motion": "turns MoO₄ groups"}, {"frequency_cm-1": 107, "symmetry": "E2", "relative_intensity": null, "raman_active": true, "kinetic_energy": "O 94%", "motion": "turns MoO₄ groups"}, {"frequency_cm-1": 113, "symmetry": "A1 (∥ c)", "relative_intensity": 0, "raman_active": true, "kinetic_energy": "Mo 62%, O 27%", "motion": "shifts MoO₄ groups"}, {"frequency_cm-1": 119, "symmetry": "E2", "relative_intensity": null, "raman_active": true, "kinetic_energy": "O 93%", "motion": "turns MoO₄ groups"}, {"frequency_cm-1": 122, "symmetry": "B1", "relative_intensity": null, "raman_active": false, "kinetic_energy": "Mo 61%, O 22%, Tl 15%", "motion": "shifts MoO₄ groups"}, {"frequency_cm-1": 128, "symmetry": "E1 (⊥ c)", "relative_intensity": 0, "raman_active": true, "kinetic_energy": "O 94%", "motion": "turns MoO₄ groups"}, {"frequency_cm-1": 289, "symmetry": "E1 (⊥ c)", "relative_intensity": 0, "raman_active": true, "kinetic_energy": "O 88%", "motion": "bends MoO₄ groups"}, {"frequency_cm-1": 292, "symmetry": "E2", "relative_intensity": null, "raman_active": true, "kinetic_energy": "O 90%", "motion": "bends MoO₄ groups"}, {"frequency_cm-1": 295, "symmetry": "E2", "relative_intensity": null, "raman_active": true, "kinetic_energy": "O 89%", "motion": "bends MoO₄ groups"}, {"frequency_cm-1": 299, "symmetry": "E1 (⊥ c)", "relative_intensity": 0, "raman_active": true, "kinetic_energy": "O 92%", "motion": "bends MoO₄ groups"}, {"frequency_cm-1": 310, "symmetry": "E1 (⊥ c)", "relative_intensity": 8, "raman_active": true, "kinetic_energy": "O 82%, Mo 16%", "motion": "bends MoO₄ groups"}, {"frequency_cm-1": 310, "symmetry": "E2", "relative_intensity": null, "raman_active": true, "kinetic_energy": "O 82%, Mo 15%", "motion": "bends MoO₄ groups"}, {"frequency_cm-1": 323, "symmetry": "E1 (⊥ c)", "relative_intensity": 4, "raman_active": true, "kinetic_energy": "O 89%", "motion": "bends MoO₄ groups"}, {"frequency_cm-1": 325, "symmetry": "E2", "relative_intensity": null, "raman_active": true, "kinetic_energy": "O 90%", "motion": "bends MoO₄ groups"}, {"frequency_cm-1": 332, "symmetry": "A1 (∥ c)", "relative_intensity": 11, "raman_active": true, "kinetic_energy": "O 84%", "motion": "bends MoO₄ groups"}, {"frequency_cm-1": 338, "symmetry": "B1", "relative_intensity": null, "raman_active": false, "kinetic_energy": "O 86%", "motion": "bends MoO₄ groups"}, {"frequency_cm-1": 349, "symmetry": "A1 (∥ c)", "relative_intensity": 0, "raman_active": true, "kinetic_energy": "O 81%", "motion": "bends MoO₄ groups"}, {"frequency_cm-1": 364, "symmetry": "B1", "relative_intensity": null, "raman_active": false, "kinetic_energy": "O 83%, Mo 15%", "motion": "bends MoO₄ groups"}, {"frequency_cm-1": 437, "symmetry": "E1 (⊥ c)", "relative_intensity": 19, "raman_active": true, "kinetic_energy": "Li 86%"}, {"frequency_cm-1": 438, "symmetry": "E2", "relative_intensity": null, "raman_active": true, "kinetic_energy": "Li 86%"}, {"frequency_cm-1": 513, "symmetry": "A1 (∥ c)", "relative_intensity": 8, "raman_active": true, "kinetic_energy": "Li 89%"}, {"frequency_cm-1": 520, "symmetry": "B1", "relative_intensity": null, "raman_active": false, "kinetic_energy": "Li 89%"}, {"frequency_cm-1": 781, "symmetry": "E2", "relative_intensity": null, "raman_active": true, "kinetic_energy": "O 77%, Mo 23%", "motion": "stretches Mo–O antisymmetrically"}, {"frequency_cm-1": 781, "symmetry": "E1 (⊥ c)", "relative_intensity": 77, "raman_active": true, "kinetic_energy": "O 77%, Mo 23%", "motion": "stretches Mo–O antisymmetrically"}, {"frequency_cm-1": 807, "symmetry": "E1 (⊥ c)", "relative_intensity": 100, "raman_active": true, "kinetic_energy": "O 79%, Mo 21%", "motion": "stretches Mo–O antisymmetrically"}, {"frequency_cm-1": 807, "symmetry": "E2", "relative_intensity": null, "raman_active": true, "kinetic_energy": "O 79%, Mo 21%", "motion": "stretches Mo–O antisymmetrically"}, {"frequency_cm-1": 837, "symmetry": "A1 (∥ c)", "relative_intensity": 56, "raman_active": true, "kinetic_energy": "O 79%, Mo 21%", "motion": "stretches Mo–O antisymmetrically"}, {"frequency_cm-1": 866, "symmetry": "A1 (∥ c)", "relative_intensity": 3, "raman_active": true, "kinetic_energy": "O 88%", "motion": "stretches Mo–O"}, {"frequency_cm-1": 868, "symmetry": "B1", "relative_intensity": null, "raman_active": false, "kinetic_energy": "O 85%", "motion": "stretches Mo–O"}, {"frequency_cm-1": 884, "symmetry": "B1", "relative_intensity": null, "raman_active": false, "kinetic_energy": "O 85%", "motion": "stretches Mo–O"}, {"frequency_cm-1": 910, "symmetry": "B1", "relative_intensity": null, "raman_active": false, "kinetic_energy": "O 100%", "motion": "stretches Mo–O symmetrically"}, {"frequency_cm-1": 912, "symmetry": "A1 (∥ c)", "relative_intensity": 0, "raman_active": true, "kinetic_energy": "O 100%", "motion": "stretches Mo–O symmetrically"}, {"frequency_cm-1": 964, "symmetry": "A1 (∥ c)", "relative_intensity": 12, "raman_active": true, "kinetic_energy": "O 92%", "motion": "stretches Mo–O"}, {"frequency_cm-1": 979, "symmetry": "B1", "relative_intensity": null, "raman_active": false, "kinetic_energy": "O 89%", "motion": "stretches Mo–O"}]}, "structure": {"cell": {"a": 6.007, "c": 15.779}, "sites": [["Li", "2b", "1/3", "2/3", 0], ["Tl", "2a", 0, 0, 0.1021], ["Tl", "2a", 0, 0, 0.3575], ["Tl", "2b", "1/3", "2/3", 0.199], ["Mo", "2b", "1/3", "2/3", 0.5023], ["Mo", "2b", "1/3", "2/3", 0.7724], ["O", "2b", "1/3", "2/3", 0.391], ["O", "2b", "1/3", "2/3", 0.8824], ["O", "6c", 0.1711, 0.8289, 0.7366], ["O", "6c", 0.4932, 0.5068, 0.5421]], "relaxed_in": "r²SCAN", "starting_structure": "a measured one from the Crystallography Open Database"}, "ground_state": {"method": "r²SCAN", "program": "dft", "energy_above_hull_meV_per_atom": 0, "magnetic_order": "none"}, "notes_on_the_results": {"notes": ["The Born charges, as means over directions and each element's atoms, are 1.36 for Li, 1.96 for Tl, 3.79 for Mo and −1.85 for O. A line's dipole needn't follow from the mean Born charges, since their principal values run from −3.80 to −0.71 for O.", "The lowest vibration at Γ, at 7 cm⁻¹, is too near zero to tell whether the crystal would distort."]}, "run_times": {"this_property": ["r²SCAN DFPT Γ-point phonons, permittivity and Born charges with their ground state (28 atoms, 32 k-points, further k-points of its own for the field's response): 86 s on 16 vCPUs (AMD EPYC)."]}}